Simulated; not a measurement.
{"formula": "Ca3PdPt6B2", "space_group": "R-3m", "property": "electric field gradients and quadrupole couplings", "method": {"name": "r²SCAN", "program": "our DFT code", "known_error": "These runs use's own PAW data, which differ from the ground state's."}, "notes": ["The gradients are for atoms at rest. Vzz is the tensor's principal value of largest size. A coupling is the size of eQVzz/h, for the isotope's tabulated quadrupole moment Q (Stone, IAEA, INDC(NDS)-0833, 2021). A site's number counts its element's sites in the structure's order.", "Spin–orbit coupling is left out, which can move the gradients at and beside Pt. In our tests it moved some heavy elements' by next to nothing, and Bi's in Bi₂Se₃ by over half.", "We haven't compared a gradient at Pt with measurement, so the known error doesn't cover it."], "caution": "Some of these results are doubtful; see the notes after them.", "structure": {"cell": {"a": 5.494, "c": 22.721}, "sites": [["Ca", "3a", 0, 0, 0], ["Ca", "6c", 0, 0, 0.1434], ["Pd", "3b", 0, 0, 0.5], ["Pt", "18h", 0.1663, 0.8337, 0.3993], ["B", "6c", 0, 0, 0.3322]], "relaxed_in": "r²SCAN", "starting_structure": "a calculated one from the Open Quantum Materials Database"}, "values": {"sites": {"Ca1": {"Vzz_1e21_V_per_m2": 3.17, "asymmetry": 0.0, "isotope": "43Ca", "quadrupole_coupling_size_MHz": 3.13, "highest_NQR_line_MHz": 0.67}, "Ca2": {"Vzz_1e21_V_per_m2": -0.37, "asymmetry": 0.0, "isotope": "43Ca", "quadrupole_coupling_size_MHz": 0.367, "highest_NQR_line_MHz": 0.079}, "Pd": {"Vzz_1e21_V_per_m2": -10.9, "asymmetry": 0.0, "isotope": "105Pd", "quadrupole_coupling_size_MHz": 174, "highest_NQR_line_MHz": 52.1}, "Pt": {"Vzz_1e21_V_per_m2": -22.7, "asymmetry": 0.22, "Vzz_axis": "at 34° to its shortest bond (to B)"}, "B": {"Vzz_1e21_V_per_m2": -0.3, "asymmetry": 0.0, "isotope": "11B", "quadrupole_coupling_size_MHz": 0.295, "highest_NQR_line_MHz": 0.147}}}, "ground_state": {"method": "r²SCAN", "program": "our DFT code", "energy_above_hull_meV_per_atom": 0, "magnetic_order": "none"}, "notes_on_the_results": {"notes": ["By Löwdin's projections in our DFT code, Pt's d orbitals hold 8.93 electrons, and dxy + dx²−y² − (dxz + dyz)/2 − dz² is +0.18, with z along the axis of Vzz. These counts move charge from anions to cations, so they compare only between sites with like neighbours, and to about 0.03 electron. A positive imbalance makes Vzz more positive, but uneven p orbitals, which aren't counted, often outweigh it.", "The gradient at Pd and Pt is what is left of large parts that cancel. In our repeats of gradients over 0.3 × 10²¹ V/m² that passed our other checks, our DFT code's and VASP's sizes differed by over a quarter at 3 of 36 sites of Pd.", "At Ca1, Ca2, Pd and B, a coarser mesh of k-points may change the gradient by up to a quarter, or by 0.04 × 10²¹ V/m² where it is small."]}, "run_times": {"this_property": ["Our DFT code, r²SCAN single point with electric field gradients (12 atoms, 1,323 k-points): 70 s on 4 vCPUs (Intel Xeon).", "Our DFT code, r²SCAN single point with electric field gradients on a coarser k-mesh as a check (12 atoms, 500 k-points): 59 s on 4 vCPUs (Intel Xeon).", "Our DFT code, r²SCAN single point (12 atoms, 500 k-points): 31 s on 4 vCPUs (AMD EPYC).", "Together these used 11 vCPU-minutes."]}}